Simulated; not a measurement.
{"molecule": "Pt(OAc)2", "what": "How bis(acetato)platinum ionises, takes up an electron and breaks into ions, in the gas", "formula": "C4H6O4Pt", "ligands": {"OAc": "acetato"}, "about": "Each species is calculated as one molecule in vacuum, in its lowest form found. Molecules are chosen to fill series, and some have never been made.", "series": ["The ions of M(OAc)2, in the gas", "The ions of PtX2, in the gas", "Ions by the loss of OAc from M(OAc)2, in the gas", "Ions by the loss of X from PtX2, in the gas"], "method": {"program": "PySCF 2.15.1, with density fitting. Our own code converges most of its orbitals, by direct minimisation, moves the atoms, and does some of its sums in a faster order.", "structures": "Relaxed in ωB97X-D3(BJ) and def2-TZVP (def2-SVP on C and H past 12 atoms), with core potentials beyond Kr, and with diffuse s and p functions for an anion. Differences of its forces gave the harmonic vibrations. Hirshfeld's charges and spins rest on spherical, spin-restricted Hartree–Fock atoms in their ground configurations, with fractional fillings.", "search": "A neutral's shapes, conformers and spins were searched with the learned potential OrbMol-v2, and then with DFT. Each ion was relaxed in its likely spins, first in def2-SVP, from the neutral's structure, from forms that the potential proposed and, with up to 8 atoms, from stretched and bent ones. It's the lowest form that any start reached, even if its bonds changed. Other isomers weren't searched for, and may lie lower.", "energies": "Differences of single points on those structures, with all electrons and scalar relativity (X2C), in x2c-TZVPPall with diffuse s, p and d functions (on H, x2c-TZVPall with a diffuse s). Each electronic state is the lowest found in ωB97X-D3(BJ), and the other methods start from it. Open shells are unrestricted, and so is a singlet where that was found to lower it. The main method is ωB97M-V, whose VV10 term is added after convergence, and B2GP-PLYP is a double hybrid. Each species has the spin that is lowest in ωB97M-V, unless all three other functionals put another lower. PBE0, and r²SCAN more so, tend to spread a hole or an extra electron too widely, which makes such ions too stable. An anion counts only if it holds its electron, in ωB97M-V and at its own structure, since the energy of one that doesn't depends on the basis.", "shared_terms": "Every method's value includes the same spin–orbit shift, from two-component X2C with Boettger's screening, in a split-valence basis, with 30% exact and 70% non-collinear Slater exchange, whose spin part is scaled where a transition metal's spin would otherwise change. In tests that scaling itself lowered a state by up to 0.14 eV (2% of an ionisation energy), and which states had it isn't recorded. The shift can also miss much of a degenerate level's lowering, which matters most in small radicals of heavy metals. Adiabatic values and thresholds are for 0 K, with the same unscaled zero-point energies. Vertical ones have none. An affinity is positive where the anion lies below the neutral.", "neutrals_whose_search_was_refined_in_PBE0-D3(BJ)_in_dft": ["Pt(OAc)2", "Pt(OAc)", "OAc"]}, "checks_against_measurements": ["On 24 measured vertical ionisation energies of transition metals' compounds (d⁰ and d¹⁰ halides and oxides, metallocenes and two carbonyls), ωB97M-V is off by a mean of 0.22 eV (2.3%), which passes the limit of 5% that was set beforehand, as do its trends. It had no case like this one, so this counts as unchecked.", "On 23 measured adiabatic ionisation energies of transition metals' compounds (small oxides, carbonyls, Cp compounds and three monofluorides), ωB97M-V is off by a mean of 0.22 eV (2.9%), which passes the limit of 5% that was set beforehand, as do its trends. It had no case like this one, so this counts as unchecked.", "On 36 measured adiabatic electron affinities of transition metals' compounds (mostly oxides and carbonyls, with only two halides), ωB97M-V is off by a mean of 0.20 eV (9.8%), which passes the limit of 12% that was set beforehand, as do its trends. It had no case like this one, so this counts as unchecked.", "On 14 measured vertical detachment energies (two thirds of them of metal halides' closed-shell anions), ωB97M-V is off by a mean of 0.13 eV (2.7%), but that is too few to judge. It gave no value for 1 more. Its mean signed error is -2.0%, and its largest is 0.22 eV. Its differences between related molecules are 17% off, and 5 of the 5 that are clearly not zero have the right sign. The other methods' mean errors are PBE0-D3(BJ) 11.1% on 14, r²SCAN-D4 15.0% on 14, B2GP-PLYP-D3(BJ) 5.4% on 14, CCSD(T) 1.2% on 14.", "On 16 measured thresholds of dissociative ionisation (of halomethanes, three hydrides and three carbonyls), ωB97M-V is off by a mean of 0.25 eV (2.1%), which passes the limit of 3% that was set beforehand, as do its trends. It had no case like this one, so this counts as unchecked.", "Vertical affinities and the other thresholds have no check of their own."], "check_of_the_search": "120 of these molecules, of up to 25 atoms, were drawn at random and calculated again from other starts, with twice the search. Of 63 main-group ones, 59 kept their ionisation energies and adiabatic affinity within 0.05 eV (about 0.5% of an ionisation energy), and in 1 a value changed by over 0.2 eV or only one search found the ion. Of 57 with a transition metal, 54 kept their ionisation energies and adiabatic affinity within 0.05 eV (about 0.5% of an ionisation energy), and in none a value changed by over 0.2 eV or only one search found the ion.", "check_in_a_second_code": "Psi4 1.11 repeated ωB97M-V's single points for 56 small molecules drawn at random, from its own first guess and with no search for the electronic state. Of 99 adiabatic ionisation energies and affinities, 88 agree within 0.02 eV (about 0.2% of an ionisation energy, or 1% of an affinity), and 9 differ by over 0.1 eV. In 8 of those Psi4's total energies are the higher, as they would be if it stopped in a higher state. The median difference is 0.3 meV. ", "doubts": ["Some of these results are doubtful; see the notes after them."], "ionisation": {"vertical_ionisation_energy": {"eV": {"ωB97M-V": 9.0, "PBE0-D3(BJ)": 8.8, "r²SCAN-D4": 8.54, "B2GP-PLYP-D3(BJ)": 8.97}, "agreement": "They agree on its sign, and span 0.46 eV (5% of ωB97M-V's).", "of_which_eV": {"spin–orbit": -0.21}}, "adiabatic_ionisation_energy": {"eV": {"ωB97M-V": 8.8, "PBE0-D3(BJ)": 8.6, "r²SCAN-D4": 8.38, "B2GP-PLYP-D3(BJ)": 8.8}, "agreement": "They agree on its sign, and span 0.42 eV (5% of ωB97M-V's).", "of_which_eV": {"zero-point": -0.02, "spin–orbit": -0.17}}, "the_ion's_relaxation_from_the_neutral's_structure_in_ωB97M-V_eV": -0.23, "the_orbital_that_is_emptied_in_ωB97M-V": {"percent_on": {"Pt 5d": 78, "O 2p": 21}, "rms_radius_Å": 1.3, "without_that_electron_it_is_a": "doublet"}}, "attachment": {"adiabatic_electron_affinity": {"eV": {"ωB97M-V": 1.43, "PBE0-D3(BJ)": 1.34, "r²SCAN-D4": 1.27, "B2GP-PLYP-D3(BJ)": 1.44}, "agreement": "They agree on its sign, and span 0.17 eV (12% of ωB97M-V's).", "of_which_eV": {"zero-point": 0.08, "spin–orbit": 0.07}}, "anion's_vertical_detachment_energy": {"eV": {"ωB97M-V": 3.39, "PBE0-D3(BJ)": 3.28, "r²SCAN-D4": 3.16, "B2GP-PLYP-D3(BJ)": 3.61}, "agreement": "They agree on its sign, and span 0.45 eV (13% of ωB97M-V's).", "of_which_eV": {"spin–orbit": -0.18}}, "the_extra_electron's_orbital_in_the_relaxed_anion_in_ωB97M-V": {"percent_on": {"Pt 5d": 51, "Pt 6s": 33, "O 2p": 14}, "rms_radius_Å": 1.6, "note": "One of the two states is a broken-symmetry singlet, which can make this orbital too local.", "without_that_electron_it_is_a": "singlet"}, "notes": ["At the neutral's structure, Pt(OAc)2⁻ isn't bound in these calculations, so no vertical affinity is given."]}, "breaking": {"a_threshold_is": "The least energy that an electron has to bring, for two parts at rest in their lowest forms. An ion can appear later than that, since no barrier or rate of breaking is calculated, and attachment happens only at the molecule's resonances, which aren't calculated either. A negative threshold means that the step gives out energy. To break a bond into neutrals or an ion pair, an electron usually has to excite the molecule first, which can take several eV more than the energy given. Only the breaks that are listed were calculated, and another, such as one within a ligand or the loss of H2 or HX, may need less.", "breaks": [{"parts": [{"species": "Pt(OAc)", "name": "(acetato)platinum", "spins": {"Pt(OAc)": "doublet", "Pt(OAc)⁺": "singlet", "Pt(OAc)⁻": "singlet"}, "in_ωB97M-V_eV": {"adiabatic ionisation energy": 8.07, "adiabatic electron affinity, to Pt(OAc)⁻ (rearranged)": 1.93}, "notes": ["Pt(OAc)⁻ has 1 stretched or broken Pt–O bond (4.05 Å).", "In the search's def2-SVP, the lowest form with the neutral's bonds is a triplet 0.4 eV higher, which may not be a minimum."]}, {"species": "OAc", "name": "the neutral radical of the acetato ligand", "spins": {"OAc": "doublet", "OAc⁺": "singlet", "OAc⁻": "singlet"}, "in_ωB97M-V_eV": {"adiabatic ionisation energy, to OAc⁺ (rearranged)": 7.61, "adiabatic electron affinity": 3.23}, "notes": ["OAc⁺ has 1 stretched or broken C–C bond (2.47 Å) and 1 new C–O contact at a bonding distance (1.56 Å).", "In the search's def2-SVP, the lowest form with the neutral's bonds is a triplet 3.3 eV higher, which may not be a minimum."]}], "thresholds": [{"bond dissociation energy at 0 K": "Pt(OAc)2 → Pt(OAc) + OAc", "eV": {"ωB97M-V": 4.76, "PBE0-D3(BJ)": 4.66, "r²SCAN-D4": 4.73, "B2GP-PLYP-D3(BJ)": 4.8}, "agreement": "They agree on its sign, and span 0.14 eV (3% of ωB97M-V's).", "of_which_eV": {"zero-point": -0.18, "spin–orbit": 0.03}}, {"dissociative ionisation": "e⁻ + Pt(OAc)2 → Pt(OAc)⁺ + OAc + 2 e⁻", "eV": {"ωB97M-V": 12.83, "PBE0-D3(BJ)": 12.67, "r²SCAN-D4": 12.69, "B2GP-PLYP-D3(BJ)": 12.82}, "agreement": "They agree on its sign, and span 0.16 eV (1% of ωB97M-V's).", "of_which_eV": {"zero-point": -0.16, "spin–orbit": -0.07}, "dissociation_energy_of_Pt(OAc)2⁺_into_these_in_ωB97M-V_eV": 4.03}, {"dissociative ionisation": "e⁻ + Pt(OAc)2 → Pt(OAc) + OAc⁺ (rearranged) + 2 e⁻", "eV": {"ωB97M-V": 12.36, "PBE0-D3(BJ)": 12.54, "r²SCAN-D4": 12.75, "B2GP-PLYP-D3(BJ)": 12.42}, "agreement": "They agree on its sign, and span 0.39 eV (3% of ωB97M-V's).", "of_which_eV": {"zero-point": -0.08, "spin–orbit": 0.03}, "dissociation_energy_of_Pt(OAc)2⁺_into_these_in_ωB97M-V_eV": 3.57}, {"dissociative attachment": "e⁻ + Pt(OAc)2 → Pt(OAc)⁻ (rearranged) + OAc", "eV": {"ωB97M-V": 2.82, "PBE0-D3(BJ)": 2.59, "r²SCAN-D4": 2.56, "B2GP-PLYP-D3(BJ)": 2.51}, "agreement": "They agree on its sign, and span 0.31 eV (11% of ωB97M-V's).", "of_which_eV": {"zero-point": -0.18, "spin–orbit": -0.03}, "dissociation_energy_of_Pt(OAc)2⁻_into_these_in_ωB97M-V_eV": 4.26}, {"dissociative attachment": "e⁻ + Pt(OAc)2 → Pt(OAc) + OAc⁻", "eV": {"ωB97M-V": 1.53, "PBE0-D3(BJ)": 1.65, "r²SCAN-D4": 1.87, "B2GP-PLYP-D3(BJ)": 1.64}, "agreement": "They agree on its sign, and span 0.34 eV (22% of ωB97M-V's).", "of_which_eV": {"zero-point": -0.14, "spin–orbit": 0.03}, "dissociation_energy_of_Pt(OAc)2⁻_into_these_in_ωB97M-V_eV": 2.96}, {"ion pair": "e⁻ + Pt(OAc)2 → Pt(OAc)⁺ + OAc⁻ + e⁻", "eV": {"ωB97M-V": 9.6, "PBE0-D3(BJ)": 9.65, "r²SCAN-D4": 9.82, "B2GP-PLYP-D3(BJ)": 9.66}, "agreement": "They agree on its sign, and span 0.22 eV (2% of ωB97M-V's).", "of_which_eV": {"zero-point": -0.13, "spin–orbit": -0.07}}]}], "notes": ["In ωB97M-V the lowest dissociative ionisation here is e⁻ + Pt(OAc)2 → Pt(OAc) + OAc⁺ (rearranged) + 2 e⁻, at 12.36 eV. Another is lower in r²SCAN-D4.", "Of the thresholds given, the lowest whose ion keeps its own bonds is e⁻ + Pt(OAc)2 → Pt(OAc)⁺ + OAc + 2 e⁻, at 12.83 eV.", "In ωB97M-V the lowest dissociative attachment here is e⁻ + Pt(OAc)2 → Pt(OAc) + OAc⁻, at 1.53 eV. It's the lowest in the other methods too."]}, "structures": [{"species": "Pt(OAc)2", "spin": "singlet", "in_ωB97X-D3(BJ)": {"parts": [{"part": "Pt", "count": 1, "Hirshfeld_charge_e": 0.35}, {"part": "OAc", "count": 2, "distances_Å": {"Pt–O": [2.048, 2.048]}, "Hirshfeld_charge_e": -0.17}], "angles_degrees": {"O–Pt–O": [63, 117, 180]}, "zero_point_energy_eV": 2.852, "atoms_Å": "Pt 0.000 0.000 0.000; O 0.080 1.538 -1.349; C 1.318 1.314 -1.558; C 2.137 2.147 -2.487; O 1.811 0.345 -0.892; H 1.509 2.530 -3.302; H 2.978 1.561 -2.879; H 2.537 3.004 -1.923; O -0.080 -1.538 1.350; C -1.318 -1.314 1.558; C -2.137 -2.147 2.487; O -1.811 -0.344 0.892; H -2.974 -1.558 2.884; H -1.508 -2.536 3.298; H -2.544 -2.999 1.921"}}, {"species": "Pt(OAc)2⁺", "spin": "doublet", "⟨S²⟩_in_ωB97M-V": 0.75, "spins_relaxed": ["doublet", "quartet"], "starts_relaxed": {"by the learned potential": 28, "by DFT": 3}, "in_ωB97X-D3(BJ)": {"parts": [{"part": "Pt", "count": 1, "Hirshfeld_charge_e": 0.74, "Hirshfeld_spin": 0.74}, {"part": "OAc", "count": 2, "distances_Å": {"Pt–O": [1.956, 2.014]}, "Hirshfeld_charge_e": 0.13, "Hirshfeld_spin": 0.13}], "angles_degrees": {"O–Pt–O": [65, 115, 180]}, "zero_point_energy_eV": 2.829, "atoms_Å": "Pt 0.000 0.000 0.000; O 0.992 1.752 -0.058; C 1.706 1.407 0.941; C 2.759 2.229 1.562; O 1.382 0.211 1.368; H 3.684 1.637 1.635; H 2.922 3.145 0.980; H 2.442 2.481 2.587; O -1.384 -0.210 -1.367; C -1.705 -1.408 -0.941; C -2.754 -2.232 -1.567; O -0.992 -1.752 0.058; H -3.685 -1.648 -1.622; H -2.445 -2.465 -2.599; H -2.903 -3.157 -0.997"}}, {"species": "Pt(OAc)2⁻", "spin": "doublet", "⟨S²⟩_in_ωB97M-V": 0.75, "starts_relaxed": {"by the learned potential": 24, "by DFT": 3}, "in_ωB97X-D3(BJ)": {"parts": [{"part": "Pt", "count": 1, "Hirshfeld_charge_e": 0.14, "Hirshfeld_spin": 0.88}, {"part": "OAc", "count": 2, "distances_Å": {"Pt–O": [2.056, 2.781]}, "Hirshfeld_charge_e": -0.57, "Hirshfeld_spin": 0.06}], "angles_degrees": {"O–Pt–O": [52, 128, 180]}, "zero_point_energy_eV": 2.768, "atoms_Å": "Pt 0.000 0.000 0.000; O 0.419 2.474 -1.199; C 1.321 1.752 -1.644; C 2.322 2.291 -2.660; O 1.483 0.517 -1.327; H 2.046 1.920 -3.661; H 3.335 1.925 -2.436; H 2.304 3.390 -2.672; O -0.429 -2.480 1.183; C -1.329 -1.757 1.632; C -2.355 -2.304 2.619; O -1.483 -0.518 1.327; H -3.370 -2.161 2.216; H -2.293 -1.741 3.563; H -2.177 -3.371 2.811"}}], "notes_on_the_results": {"doubts": ["In ωB97M-V, Pt(OAc)2 at the anion's structure is a mixture of spins (⟨S²⟩ is 0.37, against 0.00 for a pure singlet), and no energy is corrected for that."]}, "run_times": ["ωB97X-D3(BJ) relaxations of a neutral species, with its vibrations, and its single points in four functionals and with spin–orbit coupling, and its ions at that structure, its Hartree–Fock orbitals and its dipole in small fields, in PySCF, 2 runs (8 to 15 atoms): 915 to 1,384 s each on 8 vCPUs (AMD EPYC).", "search over the ions' shapes, conformers and spins, with the learned potential OrbMol-v2, 3 runs (7 to 15 atoms): 41 to 87 s each on 4 vCPUs (AMD EPYC).", "ωB97X-D3(BJ) relaxations of a cation, with its vibrations, and its single points in four functionals and with spin–orbit coupling, in PySCF, 2 runs (8 to 15 atoms): 648 to 2,640 s each on 8 vCPUs (AMD EPYC, Intel Xeon).", "ωB97X-D3(BJ) relaxations of an anion, with its vibrations, and its single points in four functionals and with spin–orbit coupling, in PySCF, 2 runs (8 to 15 atoms): 815 to 3,508 s each on 8 vCPUs (AMD EPYC, Intel Xeon).", "ωB97X-D3(BJ) relaxations of a neutral species, with its vibrations, and its single points in four functionals and with spin–orbit coupling, and its ions at that structure, its Hartree–Fock orbitals and its dipole in small fields, in PySCF (7 atoms): 346 s on 4 vCPUs (AMD EPYC).", "ωB97X-D3(BJ) relaxations of a cation, with its vibrations, and its single points in four functionals and with spin–orbit coupling, in PySCF (7 atoms): 206 s on 4 vCPUs (AMD EPYC).", "ωB97X-D3(BJ) relaxations of an anion, with its vibrations, and its single points in four functionals and with spin–orbit coupling, in PySCF (7 atoms): 265 s on 4 vCPUs (AMD EPYC).", "a repeat of two charges' ωB97M-V single points, for the orbital between them, in PySCF (15 atoms): 714 s on 8 vCPUs (AMD EPYC)."]}